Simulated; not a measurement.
{"formula": "Li3Mg2US6", "space_group": "C2/m", "property": "altermagnetism and spin splitting", "method": {"name": "r²SCAN", "program": "dft", "known_error": "Its classing of a given order agreed with a second analysis for all 137 antiferromagnets in our tests, so it is as sure as the calculated order and structure."}, "notes": ["The values leave out spin–orbit coupling.", "The remaining notes are on the crystal's structure and ground state.", "A partly filled 5f shell has several states in r²SCAN, and a calculation can end in one that is up to 0.1 eV per atom above the lowest, with another gap and another ranking of the magnetic orders.", "The moments on uranium are the spins alone, without the orbital moment, which opposes the spin and is usually as large or larger. The real moments on uranium, and their order, may be quite different, or they may vanish.", "r²SCAN puts the filled 5f levels of uranium too high and the empty ones too low, so the real gap may be much wider than r²SCAN's.", "With spin–orbit coupling a gap in r²SCAN is usually too narrow, so it needn't be nearer the real one than the gap without.", "r²SCAN can choose the wrong magnetic order, or give one to a crystal that really has none."], "values": {"is_altermagnet": false, "largest_spin_moment_within_a_sphere_μB": 1.19}, "structure": {"cell": {"a": 6.458, "b": 11.184, "c": 6.493, "beta": 109.34}, "sites": [["Li", "2a", 0, 0, 0], ["Li", "4g", 0, 0.3348, 0], ["Mg", "4h", 0, 0.1669, 0.5], ["U", "2d", 0, 0.5, 0.5], ["S", "4i", 0.247, 0, 0.7416], ["S", "8j", 0.2474, 0.3333, 0.7436]], "relaxed_in": "r²SCAN", "starting_structure": "a calculated one from the Alexandria database"}, "ground_state": {"method": "r²SCAN", "program": "dft", "energy_above_hull_meV_per_atom": 0, "magnetic_order": "antiferromagnetic"}, "notes_on_the_results": {"notes": ["In the calculated order, spins are parallel out to 6.46 Å, and opposed in all of the U–U pairs at 6.49 Å and in all at 7.49 Å. The real crystal's pattern can be another.", "It isn't an altermagnet, since a translation takes one spin's atoms to the other's, which makes the two spins' bands the same at every k-point. None of the orders that were searched is one."]}}